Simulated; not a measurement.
{"formula": "La8RuIr5", "space_group": "I-4", "property": "Mössbauer parameters", "of": {"nucleus": "193Ir"}, "method": {"name": "r²SCAN", "program": "dft", "known_error": "These runs use's own PAW data, which differ from the ground state's."}, "notes": ["Spin–orbit coupling is left out, which can move the gradients at and beside Ir. In our tests it moved some heavy elements' by next to nothing, and Bi's in Bi₂Se₃ by over half."], "structure": {"cell": {"a": 8.949, "c": 9.025}, "sites": [["La", "8g", 0.0534, 0.3032, 0.9347], ["La", "8g", 0.0596, 0.1935, 0.3208], ["Ru", "2a", 0, 0, 0], ["Ir", "2c", 0, 0.5, 0.25], ["Ir", "8g", 0.1232, 0.2476, 0.6275]], "relaxed_in": "r²SCAN", "starting_structure": "a calculated one from the Alexandria database"}, "values": {"sites": {"Ir1": {"isomer_shift_mm_per_s": 2.98, "quadrupole_splitting_mm_per_s": -3.53, "Vzz_1e21_V_per_m2": -22.9, "asymmetry": 0, "Vzz_axis": "along c"}, "Ir2": {"isomer_shift_mm_per_s": 2.93, "quadrupole_splitting_mm_per_s": -3.45, "Vzz_1e21_V_per_m2": -22.4, "asymmetry": 0.07, "Vzz_axis": "at right angles to c"}}, "mean_isomer_shift_mm_per_s": 2.94}, "ground_state": {"method": "r²SCAN", "program": "dft", "energy_above_hull_meV_per_atom": 24, "magnetic_order": "none"}, "notes_on_the_results": {"notes": ["The parameters are for atoms at rest. Velocities are for the γ ray of 73 keV. The splitting has the sign of eQVzz, for the ground level's tabulated quadrupole moment Q of +751 mb (Stone, IAEA, INDC(NDS)-0833, 2021). A site's number counts its element's sites in the structure's order.", "By Löwdin's projections in the DFT code, Ir1's d orbitals hold 8.20 electrons, and dxy + dx²−y² − (dxz + dyz)/2 − dz² is −0.06, with z along the axis of Vzz; Ir2's d orbitals hold 8.20 electrons, and dxy + dx²−y² − (dxz + dyz)/2 − dz² is −0.06, with z along the axis of Vzz. These counts move charge from anions to cations, so they compare only between sites with like neighbours, and to about 0.03 electron. A positive imbalance makes Vzz more positive, but uneven p orbitals, which aren't counted, often outweigh it.", "The isomer shift is against Ir metal, from the density at the nucleus by a straight line that is fitted to the measured shifts of 7 sites. So few sites make the known error itself unsure, and five of them are complex ions, which we calculated in salts of our own choice."]}, "run_times": {"this_property": ["r²SCAN single point with electric field gradients (14 atoms, 500 k-points): 3.1 min on 4 vCPUs (Intel Xeon).", "r²SCAN single point with electric field gradients on a coarser k-mesh as a check (14 atoms, 256 k-points): 3.0 min on 4 vCPUs (Intel Xeon).", "r²SCAN single point (14 atoms, 256 k-points): 29 s on 16 vCPUs (AMD EPYC).", "Together these used 32 vCPU-minutes."]}}